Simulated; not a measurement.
{"formula": "Cs2KSb", "space_group": "P6_3/mmc", "property": "orbital make-up of the electronic states", "method": {"name": "r²SCAN+rVV10, with Löwdin's projections of the states", "program": "our DFT code", "known_error": "In our tests on 61 crystals, our DFT code and VASP agreed within 0.05 eV on a centre and 1 point on a share nine times in ten, but another choice of orbitals often changes a share by 10 to 60% of itself, and typically moves a centre by 0.1 eV, or by 0.3 for an early metal's d and 0.7 for a metal's p."}, "notes": ["Our DFT code projects the states on free atoms' orbitals, made orthogonal by Löwdin's method, and our own script averages over energy, so counts and shares are approximate.", "A shell's centre is the mean energy of the middle 80% of its filled states, over all its element's atoms, and its marks are the means around their 10% and 90% points. Its count includes its share of the bonds, so a formally empty shell has one too.", "Energies are from the valence-band top, and states are counted down to −17 eV. A shell may have gaps between its marks, so its centre is a mean and needn't be a level. Weight in a distant band can pull a mark far out, and the centre too.", "The shares of the highest filled and the lowest empty state are means over any states that are degenerate with them. Those within 0.3 eV can differ, since a flatter band nearby can outweigh that state.", "The empty d shell of Cs isn't projected on, so the other atoms' shares take in part of that weight.", "These states are calculated without spin–orbit coupling, which would split Cs 5p and Sb 5p.", "The remaining notes are on the crystal's structure and ground state.", "Without spin–orbit coupling, a narrow gap in r²SCAN+rVV10 of a compound of Sb, Te, Hg or Tl can be too wide as well as too narrow."], "caution": "Some of these results are doubtful; see the notes after them.", "values": {"filled_shells": {"Cs 5p": {"electrons_per_atom": 6.0, "centre_eV": -9.84, "lower_mark_eV": -10.2, "upper_mark_eV": -9.4}, "K 3p": {"electrons_per_atom": 6.0, "centre_eV": -14.91, "lower_mark_eV": -15.0, "upper_mark_eV": -14.8}, "Sb 5s": {"electrons_per_atom": 1.8, "centre_eV": -7.19, "lower_mark_eV": -7.4, "upper_mark_eV": -7.1}, "Sb 5p": {"electrons_per_atom": 4.8, "centre_eV": -0.37, "lower_mark_eV": -0.8, "upper_mark_eV": -0.1}}, "shares_within_0.3_eV_of_the_valence_band_top_percent": {"Sb 5p": 88, "the rest": 12}, "shares_within_0.3_eV_of_the_conduction_band_bottom_percent": {"Sb 5s": 16, "Sb 5p": 11, "the rest": 73}, "shares_of_the_highest_filled_state_percent": {"Sb 5p": 94, "the rest": 6}, "shares_of_the_lowest_empty_state_percent": {"Sb 5s": 19, "the rest": 81}}, "structure": {"cell": {"a": 6.186, "c": 11.891}, "sites": [["Cs", "4f", "1/3", "2/3", 0.5846], ["K", "2b", 0, 0, 0.25], ["Sb", "2c", "1/3", "2/3", 0.25]], "relaxed_in": "r²SCAN+rVV10", "starting_structure": "a calculated one, made by putting other elements into a structure from the Materials Project or the Crystallography Open Database and relaxing it with the learned potential PET-OMat"}, "ground_state": {"method": "r²SCAN+rVV10", "program": "our DFT code", "energy_above_hull_meV_per_atom": 13, "magnetic_order": "none"}, "notes_on_the_results": {"notes": ["The highest energy at which Cs 5p holds most of the states is −9.34 eV, and the next band begins 1.95 eV above that. The highest energy at which K 3p holds most of the states is −14.84 eV, and the next band begins 4.50 eV above that.", "The rest of the states lies in shells that aren't named, such as most elements' outer s, or in no orbital, as between the atoms. At the conduction-band bottom it is so large that the named shells are a poor description. Most metals' empty p shells aren't projected on, so their neighbours' counts and shares take in part of that weight."]}, "run_times": {"this_property": ["Our DFT code, r²SCAN+rVV10 single point with density of states (8 atoms, 108 k-points, 605-point k-mesh for the density of states): 8 s on 16 vCPUs (AMD EPYC)."]}}